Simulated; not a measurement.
{"formula": "MgHfPdAg", "space_group": "F-43m", "property": "relaxed structure and formation energy", "method": {"name": "r²SCAN", "program": "dft", "known_error": "On alloys and other crystals with few anions or none in our tests, it missed measured formation enthalpies by 0.05 eV per atom and volumes by 1.5% on average. Its competing phases and elements may have used any of our builds. Put on one zero, their energies agreed within 0.13 meV per atom in nine of ten, but about one magnetic run in fifty ended in another state."}, "notes": ["A learned potential took the relaxation's first steps, and DFT finished it. No distortion of lower symmetry was looked for, except any that an order of spins or orbitals brings, so the crystal may be unstable against one.", "The values with spin–orbit coupling rest on a further run, with no atom moved. All the others leave it out.", "The hull is built from a list of measured and predicted phases of these elements, in the same method. Most of those were relaxed by a learned potential and then loosely by DFT, which in a few left the potential's cell as it was.", "In our tests the cohesive energies of 22 transition metals missed by 0.4 eV per atom on average, and a compound carries its elements' errors in proportion.", "The states at the Fermi level are averaged over about 0.1 eV.", "Our list of phases has no other structure of this formula, so none was compared."], "values": {"formation_energy_eV_per_atom": -0.366, "energy_above_hull_meV_per_atom": 81, "cohesive_energy_eV_per_atom": 4.13, "band_gap_eV": 0.0, "states_at_fermi_level_per_eV_per_atom": 0.57, "unenhanced_sommerfeld_coefficient_mJ_per_K2_per_mol_of_atoms": 1.35, "density_g_per_cm3": 9.75, "volume_Å3_per_atom": 17.76, "magnetic_order": "none", "formation_energy_with_spin_orbit_eV_per_atom": -0.367, "band_gap_with_spin_orbit_eV": 0.0, "states_at_fermi_level_with_spin_orbit_per_eV_per_atom": 0.56, "dimensions_of_bonding": 3, "is_polar": false, "nearest_neighbours_Å": {"Hf–Ag": 2.85, "Hf–Pd": 2.85, "Mg–Pd": 2.85}, "neighbours": {"Mg": "4 Pd at 2.85 Å, 4 Ag at 2.85 Å and 6 Hf at 3.29 Å", "Hf": "4 Pd at 2.85 Å, 4 Ag at 2.85 Å and 6 Mg at 3.29 Å", "Pd": "4 Mg at 2.85 Å, 4 Hf at 2.85 Å and 6 Ag at 3.29 Å", "Ag": "4 Hf at 2.85 Å, 4 Mg at 2.85 Å and 6 Pd at 3.29 Å"}, "lowest_mixture_of_other_formulas": [{"formula": "MgAg", "space_group": "Pm-3m", "share_of_atoms": 0.5, "formation_energy_eV_per_atom": -0.211, "structure_is_from": "the Materials Project"}, {"formula": "HfPd", "space_group": "Cmcm", "share_of_atoms": 0.5, "formation_energy_eV_per_atom": -0.684, "structure_is_from": "the Materials Project"}], "energy_above_that_mixture_meV_per_atom": 81}, "structure": {"cell": {"a": 6.575}, "sites": [["Mg", "4a", 0, 0, 0], ["Hf", "4b", 0.5, 0.5, 0.5], ["Pd", "4c", 0.25, 0.25, 0.25], ["Ag", "4d", 0.75, 0.75, 0.75]], "relaxed_in": "r²SCAN", "before_relaxation": {"source": "a calculated one from the Alexandria database", "space_group": "F-43m", "cell": {"a": 6.616}, "sites": [["Mg", "4a", 0, 0, 0], ["Hf", "4b", 0.5, 0.5, 0.5], ["Pd", "4c", 0.25, 0.25, 0.25], ["Ag", "4d", 0.75, 0.75, 0.75]]}}, "notes_on_the_results": {"notes": ["The formation energy is relative to hcp Mg, hcp Hf, fcc Pd (ferromagnetic in r²SCAN, unlike the real metal; the moments lower that metal by about 10 meV per Pd atom) and fcc Ag.", "No lower state came from starting with parallel or opposed spins."]}, "run_times": {"relaxation_and_ground_state": ["The learned potential PET-MAD, first guess at the structure, which DFT may not use (4 atoms): 11 s on 4 vCPUs (Intel Xeon).", "r²SCAN single point, 8 runs: from 3 s (4 atoms, 8×8×8 k-mesh, light settings) to 29 s (8 atoms, 256 k-points, spin-polarised, light settings) on 4 vCPUs, summing to 77 s.", "r²SCAN relaxation, 2 runs (4 atoms, 4 steps): 15 s (8×8×8 k-mesh) and 17 s (14×14×14 k-mesh) on 4 vCPUs.", "r²SCAN single point with band energies (4 atoms, 9×9×9 k-mesh, bands at 108 k-points): 13 s on 4 vCPUs (Intel Xeon).", "r²SCAN single point with density of states (4 atoms, 2,000 k-points): 18 s on 4 vCPUs (Intel Xeon).", "r²SCAN+SOC single point with density of states (4 atoms, 2,000 k-points): 17 s on 16 vCPUs (Intel Xeon).", "Together these used 15 vCPU-minutes."]}}